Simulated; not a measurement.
{"formula": "Mg2PtAg", "space_group": "Fm-3m", "property": "phonon-limited electrical resistivity", "method": {"name": "Harmonic phonons and their coupling to the electrons by linear response in PBEsol, with spin–orbit coupling, and then the Boltzmann equation, whose result our own script scales to the converged plasma energy", "program": "dft", "known_error": "In our tests on 16 heavy metals it gave 0.6 to 1.3 times the measured resistivities, and typically 0.85 times."}, "notes": ["The mesh of phonons stands for a supercell 14 Å wide. The electrons' smearing of 0.4 eV, with which the phonons were calculated, can hide a weak charge-density wave. For the sums over the Fermi surface, the phonons and their coupling were interpolated onto a much denser mesh.", "The wire is a square one along an edge of the cubic cell, whose walls scatter every electron diffusely. Wires in other directions may differ: in our two tests on cubic metals, they gave up to 7% more in NiAl, and about twice as much in ReO₃.", "In our tests on 19 superconductors, which were without spin–orbit coupling, λ in PBEsol missed the value inferred from experiment by a factor of 1.4 on average.", "It's in PBEsol since we don't run r²SCAN's linear response with spin–orbit coupling."], "caution": "Some of these results are doubtful; see the notes after them.", "values": {"resistivity_300K_microohm_cm": 5.5, "resistivity_rise_300K_percent_per_K": 0.35, "resistivity_77K_microohm_cm": 1.1, "resistivity_of_8nm_wire_along_best_of_three_axes_300K_microohm_cm": 18, "current_weighted_mean_free_path_300K_nm": 20, "drude_lifetime_300K_fs": 17, "electronic_thermal_conductivity_by_wiedemann_franz_300K_W_per_m_K": 130, "plasma_energy_eV": 7.3, "root_mean_square_fermi_speed_1e6_m_per_s": 1.02, "states_of_both_spins_at_fermi_level_per_eV_per_atom": 0.32, "electron_phonon_coupling_lambda": 0.26, "transport_electron_phonon_coupling": 0.26, "phonon_energy_below_which_half_of_the_transport_coupling_lies_meV": 9.2, "phonon_energy_below_which_half_of_the_resistivity_at_77K_lies_meV": 8.3}, "structure": {"cell": {"a": 6.425}, "sites": [["Mg", "8c", 0.25, 0.25, 0.25], ["Pt", "4a", 0, 0, 0], ["Ag", "4b", 0.5, 0.5, 0.5]], "relaxed_in": "r²SCAN", "starting_structure": "a calculated one from the Open Quantum Materials Database"}, "ground_state": {"method": "r²SCAN", "program": "dft", "energy_above_hull_meV_per_atom": 0, "magnetic_order": "none"}, "notes_on_the_results": {"notes": ["The values aren't for the structure given, but for the one to which it relaxes again in PBEsol without spin–orbit coupling, where its volume is 1.2% smaller.", "In μΩ cm, the resistivity is 1207 times the transport coupling, λ_tr, over the square of the plasma energy in eV, times 0.97 for how fully 300 K excites the phonons, and times 0.96 for the rest: the current favours the states that scatter least, and the bands change within kT of the Fermi level. The rise with temperature and the value at 77 K are by Ziman's formula, which at 77 K lay 10 to 80% above the full Boltzmann equation in our tests.", "The mean free path isn't scaled to the converged plasma energy, and its convergence with the mesh for the Fermi surface wasn't checked. With an eighth of the points on the mesh for the Fermi surface, the resistivity comes out within 1%, and the wire's differs by 1%. The full mesh's density of states is within 3% of the converged one. The phonons' own mesh wasn't refined. The phonons were calculated directly at none of the wavevectors that would double the primitive cell, so an instability there could be missed.", "The remaining notes are on the crystal's structure and ground state.", "Learned potentials relaxed some other structures of this formula and put them higher, and DFT didn't calculate them, so one may still be lower."]}, "run_times": {"this_property": ["PBEsol single point (4 atoms, 5×5×5 k-mesh): 4 s on 4 vCPUs (Intel Xeon).", "PBEsol relaxation, 2 runs (4 atoms): 7 s (8×8×8 k-mesh, 5 steps) and 11 s (15×15×15 k-mesh, 4 steps) on 4 vCPUs (Intel Xeon).", "PBEsol+SOC DFPT electron–phonon coupling with its ground state, Boltzmann resistivity and Eliashberg equations (4 atoms, 9×9×9 k-mesh, 3×3×3 q-mesh, 22×22×22 fine k- and q-mesh): 12 min on 60 vCPUs (Intel Xeon).", "Together these used 12 vCPU-hours."]}}